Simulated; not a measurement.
{"formula": "LaNi3Cu2", "space_group": "P6/mmm", "property": "relaxed structure and formation energy", "method": {"name": "r²SCAN", "program": "dft", "known_error": "On alloys and other crystals with few anions or none in our tests, it missed measured formation enthalpies by 0.05 eV per atom and volumes by 1.5% on average. Its competing phases and elements may have used any of our builds. Put on one zero, their energies agreed within 0.13 meV per atom in nine of ten, but about one magnetic run in fifty ended in another state."}, "notes": ["A learned potential took the relaxation's first steps, and DFT finished it. No distortion of lower symmetry was looked for, except any that an order of spins or orbitals brings, so the crystal may be unstable against one.", "The hull is built from a list of measured and predicted phases of these elements, in the same method. Most of those were relaxed by a learned potential and then loosely by DFT, which in a few left the potential's cell as it was.", "In our tests the cohesive energies of 22 transition metals missed by 0.4 eV per atom on average, and a compound carries its elements' errors in proportion.", "The states at the Fermi level are averaged over about 0.1 eV.", "The formation energy is relative to double hcp La, ferromagnetic fcc Ni and fcc Cu.", "The relaxed crystal is itself among the listed phases, one from the Materials Project."], "values": {"formation_energy_eV_per_atom": -0.216, "energy_above_hull_meV_per_atom": 1, "cohesive_energy_eV_per_atom": 4.5, "band_gap_eV": 0.0, "states_at_fermi_level_per_eV_per_atom": 0.56, "unenhanced_sommerfeld_coefficient_mJ_per_K2_per_mol_of_atoms": 1.33, "density_g_per_cm3": 8.47, "volume_Å3_per_atom": 14.45, "magnetic_order": "none", "dimensions_of_bonding": 3, "is_polar": false, "nearest_neighbours_Å": {"Ni–Cu": 2.45, "La–Cu": 2.92}, "neighbours": {"La": "6 Cu at 2.92 Å, 12 Ni at 3.20 Å and 2 La at 3.93 Å", "Ni": "4 Cu at 2.45 Å, 4 Ni at 2.52 Å and 4 La at 3.20 Å [icosahedron]", "Cu": "6 Ni at 2.45 Å, 3 La at 2.92 Å and 3 Cu at 2.92 Å"}, "lowest_mixture_of_other_formulas": [{"formula": "La2Ni5Cu5", "space_group": "Pmmm", "share_of_atoms": 0.8, "formation_energy_eV_per_atom": -0.212, "structure_is_from": "the Materials Project"}, {"formula": "LaNi5", "space_group": "P6/mmm", "share_of_atoms": 0.2, "formation_energy_eV_per_atom": -0.235, "structure_is_from": "the Materials Project"}], "energy_above_that_mixture_meV_per_atom": 1}, "measured": ["Measured: Sommerfeld coefficient 2.69 mJ/(K²·mol of atoms) (Haucke compound, polycrystal, low-temperature calorimetry).", "Measured: band gap 0 eV (Haucke compound, a metal, no gap).", "Measured: formation enthalpy -128.3 kJ/mol (298 K).", "Measured: formation enthalpy -128.3 kJ/mol, or -0.2216 eV/atom (298 K)."], "structure": {"cell": {"a": 5.049, "c": 3.927}, "sites": [["La", "1a", 0, 0, 0], ["Ni", "3g", 0.5, 0, 0.5], ["Cu", "2c", "1/3", "2/3", 0]], "relaxed_in": "r²SCAN", "before_relaxation": {"source": "a calculated one from the Materials Project", "space_group": "P6/mmm", "cell": {"a": 5.041, "c": 3.928}, "sites": [["La", "1a", 0, 0, 0], ["Ni", "3g", 0.5, 0, 0.5], ["Cu", "2c", "1/3", "2/3", 0]]}}, "notes_on_the_results": {"notes": ["Another structure of this formula, one built by analogy with a form of LaNi₃CuAl, in space group Cmmm, is level with the crystal, and has nearly the same volume.", "No lower state came from starting with parallel or opposed spins."]}, "run_times": {"relaxation_and_ground_state": ["The learned potential PET-OMat, first guess at the structure, which DFT may not use (6 atoms): 10 s on 4 vCPUs (AMD EPYC).", "r²SCAN single point, 14 runs: from 7 s (6 atoms, 432 k-points, light settings) to 67 s (12 atoms, 216 k-points, spin-polarised, light settings) on 4 vCPUs (AMD EPYC), summing to 4.6 min.", "r²SCAN relaxation (6 atoms, 640 k-points, 5 steps): 13 s on 4 vCPUs (AMD EPYC).", "r²SCAN relaxation (6 atoms, 1,300 k-points, 4 steps): 7 s on 16 vCPUs (AMD EPYC).", "r²SCAN single point with band energies (6 atoms, 640 k-points, bands at 213 k-points): 14 s on 4 vCPUs (AMD EPYC).", "Together these used 23 vCPU-minutes."]}}